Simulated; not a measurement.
{"formula": "Cs4La3PuO8", "space_group": "R-3m", "property": "band gap", "method": {"name": "HSE06, without phonons or spin–orbit coupling", "program": "dft", "known_error": "We have no test on such magnets, and in our tests on four magnetic dioxides of actinides HSE06 missed the measured gap by 0.3 eV on average."}, "notes": ["Whether the gap is direct is left open, since the calculated cell is nearly 4 copies of a smaller one, whose bands it folds together.", "HSE06 with spin–orbit coupling isn't set up here for magnets.", "Spin–orbit coupling, which is left out, splits a partly filled f shell, and may change this gap markedly.", "The remaining notes are on the crystal's structure and ground state.", "A partly filled 5f shell has several states in r²SCAN, and a calculation can end in one that is up to 0.1 eV per atom above the lowest, with another gap and another ranking of the magnetic orders.", "r²SCAN puts the filled 5f levels of plutonium too high and the empty ones too low, so the real gap may be much wider than r²SCAN's, as it was by 1.5 to 2 eV in our tests of three dioxides.", "r²SCAN can choose the wrong magnetic order, or give one to a crystal that really has none."], "caution": "The crystal's structure or ground state is in some doubt; see the notes after the results.", "values": {"band_gap_eV": 1.5, "gap_type": null, "least_direct_gap_eV": null, "band_gap_with_spin_orbit_eV": null}, "structure": {"cell": {"a": 7.485, "c": 20.653}, "sites": [["Cs", "3a", 0, 0, 0], ["Cs", "9e", 0.5, 0, 0], ["La", "9d", 0.5, 0, 0.5], ["Pu", "3b", 0, 0, 0.5], ["O", "6c", 0, 0, 0.2234], ["O", "18h", 0.1632, 0.8368, 0.5565]], "relaxed_in": "r²SCAN", "starting_structure": "a calculated one from the Alexandria database"}, "ground_state": {"method": "r²SCAN", "program": "dft", "energy_above_hull_meV_per_atom": 17, "band_gap_eV": 0.13, "band_gap_with_spin_orbit_eV": 0.0, "magnetic_order": "ferromagnetic", "kind_of_order_is_decided_in_this_method": false}, "notes_on_the_results": {"notes": ["The remaining notes are on the crystal's structure and ground state.", "The ground state's moments on plutonium are the spins alone, without the orbital moments that spin–orbit coupling brings. The real moments on plutonium, and their order, may be quite different, or they may vanish.", "The magnetic order is undecided, since the lowest states are too close to rank with confidence. The spins lie 7.5 Å or more apart and hardly couple, so they would be paramagnetic at all but the lowest temperatures.", "A distortion to a lower symmetry strains the crystal by up to 0.2% and shifts atoms by up to 0.01 Å, which is averaged out in the structure that is given."]}, "run_times": {"this_property": ["HSE06 single point with band energies, 2 runs (16 atoms, 3×3×3 k-mesh, bands at 5 k-points, spin-polarised): 5.2 to 7.5 min each on 16 vCPUs (Intel Xeon).", "PBEsol+U single point, 2 runs (16 atoms, 2×2×2 k-mesh, spin-polarised): 20 to 35 s each on 4 vCPUs (Intel Xeon).", "PBEsol+U search for the lowest filling of the orbitals (16 atoms, 2×2×2 k-mesh, spin-polarised, light settings): 60 s on 4 vCPUs (Intel Xeon).", "Together these used 3.5 vCPU-hours."]}}